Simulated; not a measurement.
{"formula": "Li2CuNiO4", "space_group": "C2/c", "property": "band gap", "method": {"name": "HSE06, without phonons or spin–orbit coupling", "program": "dft", "known_error": "In our tests on 44 magnetic insulators of 3d metals, HSE06 missed the measured gap, mostly an edge of absorption, by 0.7 eV on average, and was usually too wide."}, "notes": ["HSE06's band edges were sought on its k-mesh, at points where the ground state's bands lie at or near their edges, and where its own levels pointed to a narrower gap. So a place that symmetry doesn't fix is usually taken from those bands, and is only rough.", "HSE06 can hold up moments and open a false gap in a compound that is really a metal, as many with one d electron or a mixed valence are.", "Coordinates of k are in the reciprocal axes of the conventional cell.", "The remaining notes are on the crystal's structure and ground state.", "r²SCAN binds monovalent Cu in oxides too weakly against divalent Cu and the metal, by about 0.1 eV for each Cu atom in our test against measurement. So it makes Cu₂O unstable against CuO and Cu, though the real one is stable.", "r²SCAN+U can choose the wrong magnetic order, or give one to a crystal that really has none."], "caution": "The crystal's structure or ground state is in some doubt; see the notes after the results.", "values": {"band_gap_eV": 1.96, "gap_type": "indirect", "valence_top_at": "Γ", "conduction_bottom_at": "zone-boundary point k = (0, 1, 0)", "least_direct_gap_eV": 2.41, "least_direct_gap_at": "near k = (0.13, 0.54, −0.17)", "sizes_of_the_largest_moments_within_atomic_spheres_μB": {"Ni": 0.91}}, "structure": {"cell": {"a": 8.095, "b": 7.77, "c": 5.938, "beta": 131.25}, "sites": [["Li", "4a", 0, 0, 0], ["Li", "4c", 0.25, 0.25, 0], ["Cu", "4d", 0.25, 0.25, 0.5], ["Ni", "4b", 0, 0.5, 0], ["O", "8f", 0.0493, 0.2611, 0.5512], ["O", "8f", 0.2233, 0.4835, 0.431]], "relaxed_in": "r²SCAN+U (U = 2.4 eV on Ni)", "starting_structure": "a calculated one from the Alexandria database"}, "ground_state": {"method": "r²SCAN+U", "program": "dft", "energy_above_hull_meV_per_atom": 38, "band_gap_eV": 0.59, "magnetic_order": "antiferromagnetic", "kind_of_order_is_decided_in_this_method": false}, "notes_on_the_results": {"notes": ["The remaining notes are on the crystal's structure and ground state.", "Another structure of this formula, one from the Materials Project in space group C2/c too, with much the same sites but 4% smaller in volume, lies 19 meV per atom below the crystal.", "The magnetic order is undecided, since the lowest states are too close to rank with confidence.", "The gap depends on the order: in r²SCAN+U and on the same k-points, another state, with a net moment of 1.0 μB per formula unit, has a gap that is 0.20 eV narrower."]}, "run_times": {"this_property": ["HSE06 single point with band energies (16 atoms, 60 k-points, bands at 7 k-points, spin-polarised): 55 s on 16 vCPUs (Intel Xeon)."]}}